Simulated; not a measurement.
{"material": "amorphous As₁₀Se₆₂Te₂₈", "family": "infrared chalcogenide glasses", "design": {"base": "Se", "second": "Te", "second_percent": 28, "third": "As", "third_percent": 10, "fourth": null, "fourth_percent": 0}, "nominal_atomic_percent": {"As": 10.0, "Se": 62.0, "Te": 28.0}, "method": "One cell of this glass, which learned potentials quenched from the melt and DFT then relaxed. One cell's values scatter about the glass's. The melts were cooled under a load, which was chosen to bring six trial glasses near their measured densities. So fast a quench leaves more disorder than a real glass has, and the composition may really crystallise or unmix. VASP then calculated the cells in r²SCAN+rVV10 at one k-point, without spin. A cell counts as relaxed if no force is over 0.15 eV/Å. A learned potential proposes how the ions follow a strain or a field, and directions in which it slides are pinned. That can leave one cell's modulus a fifth too high. The moduli are Voigt's averages, an upper bound. Neighbours are counted within 0.4 Å of the sum of their covalent radii but not across four-membered rings, and their means are over the atoms. The mean bond length averages each kind of bond's median. The formation energy is from the elements' crystals and molecules, whose runs had their own cutoff and k-meshes, with no correction. The electrons' responses are plain r²SCAN's. The spectrum is of independent electrons on a finer mesh, with the empty bands raised by HSE06's shift. Tauc's line is fitted where α is 100,000 to 400,000 per cm. The index is at 1550 nm, from that spectrum alone. The index leaves out the defects' absorption, below the Tauc gap or under 0.25 eV in r²SCAN. A nearly gapless cell's index can be a fifth from the others'.", "check_against_measurements": {"summary": "Against measurements on chalcogenide films and glasses, this method's mean error, and its root-mean-square error in a change, were: density 3% low and 4% (32 cases, and 1 with no value); Young's modulus 14% low and 20% (32 cases); index 7% high and 11% (18 cases); dielectric constant κ 4% high and 24% (8 cases, and 2 with no value); Tauc gap 22% low and 29% (27 cases). Over amorphous materials of all sorts, they were 1% high and 2% for 50 bond lengths, and 1% high and 13% for 53 coordination numbers. Between like materials the Tauc gap did no better than predicting no change. There were too few cases to judge dielectric constant κ. No formation energy or thermal conductivity was compared.", "properties": {"density": {"bar": "met", "least_change_taken_as_resolved": "10%"}, "Young's modulus": {"bar": "missed, with an error in a change of 20%, against a bar of 13% and 44% for predicting no change", "least_change_taken_as_resolved": "22%"}, "refractive index": {"bar": "missed, with an error in a change of 11%, against a bar of 3.5% and 22% for predicting no change", "least_change_taken_as_resolved": "13%"}, "mean bond length": {"bar": "missed, with an error in a change of 2.7% among films, against a bar of 2% and 22% for predicting no change", "least_change_taken_as_resolved": "4%"}, "mean coordination number": {"bar": "missed, with an error in a change of 13% (15% among films), against a bar of 10% and 69% for predicting no change", "least_change_taken_as_resolved": "17%"}}, "failed": {"Tauc gap, between like materials": "an error in a change of 29%, against a bar of 9% and 24% for predicting no change"}}, "atoms_in_the_cell": {"As": 10, "Se": 62, "Te": 28}, "density_g_per_cm3": 4.721, "youngs_modulus_gpa": 12.63, "mean_coordination": 2.18, "mean_bond_length_angstrom": 2.525, "formation_energy_ev_per_atom": 0.073, "bulk_modulus_gpa": 10.857, "shear_modulus_gpa": 4.835, "failures": [], "structure_from_the_learned_potential": {"cubic_cell_side_angstrom": 14.62, "positions_angstrom": {"As": [[1.548, 9.53, 10.782], [3.086, 13.859, 3.928], [3.305, 2.26, 11.516], [7.62, 12.436, 7.679], [10.941, 4.022, 5.939], [4.85, 2.331, 4.608], [9.195, 7.309, 13.232], [10.873, 8.25, 8.168], [6.059, 8.487, 12.199], [9.522, 1.487, 4.322]], "Se": [[12.518, 10.073, 8.903], [4.656, 4.127, 10.542], [11.408, 10.95, 11.973], [2.087, 2.632, 2.961], [6.303, 9.675, 8.908], [11.252, 11.867, 9.673], [14.405, 1.512, 9.622], [11.71, 1.673, 5.241], [9.245, 14.199, 7.937], [2.097, 10.963, 13.76], [8.615, 14.394, 0.998], [13.802, 11.372, 5.731], [3.479, 12.852, 6.065], [0.324, 9.475, 4.954], [5.17, 0.327, 3.343], [1.415, 8.151, 8.719], [5.843, 13.392, 9.001], [6.317, 1.517, 6.378], [9.478, 3.97, 4.06], [2.389, 13.07, 10.289], [11.679, 3.226, 0.757], [0.32, 6.75, 12.656], [4.905, 14.092, 13.717], [8.448, 10.674, 9.184], [6.025, 9.471, 4.759], [5.077, 6.711, 7.983], [0.804, 14.129, 1.06], [14.047, 8.57, 11.465], [6.76, 0.635, 10.112], [4.092, 5.81, 1.013], [10.566, 8.529, 0.153], [3.609, 5.962, 11.521], [0.731, 11.521, 9.703], [9.582, 3.008, 7.727], [6.253, 3.48, 2.95], [14.232, 8.504, 1.196], [13.402, 12.78, 3.909], [8.758, 10.43, 1.591], [9.324, 6.253, 6.805], [10.815, 9.377, 6.04], [3.799, 11.972, 2.492], [8.325, 9.32, 12.262], [0.466, 0.756, 6.21], [5.183, 10.296, 10.879], [9.245, 7.822, 5.077], [13.113, 5.899, 3.878], [12.308, 5.407, 0.229], [10.992, 12.975, 6.999], [10.412, 0.684, 2.219], [13.242, 2.584, 2.397], [8.632, 5.692, 10.27], [13.904, 14.462, 7.992], [13.182, 11.06, 0.378], [9.821, 2.962, 12.901], [2.16, 4.823, 3.847], [1.125, 3.29, 11.766], [3.676, 2.781, 13.831], [7.833, 6.248, 0.428], [10.483, 12.513, 13.42], [4.172, 5.02, 6.657], [12.93, 7.061, 7.67], [5.945, 5.2, 14.14]], "Te": [[6.868, 12.546, 13.423], [8.564, 14.088, 11.602], [13.022, 8.456, 3.387], [5.601, 9.482, 14.581], [1.608, 13.971, 12.589], [3.529, 8.679, 7.397], [7.542, 12.442, 2.439], [0.331, 5.171, 5.605], [2.949, 0.7, 6.883], [0.899, 11.59, 1.366], [3.013, 8.597, 14.533], [6.678, 5.641, 4.212], [11.199, 11.635, 2.836], [10.755, 1.496, 11.027], [3.666, 10.218, 4.389], [12.655, 13.649, 14.522], [0.689, 2.781, 0.854], [10.986, 6.077, 11.052], [5.007, 7.438, 2.844], [7.651, 3.653, 11.798], [10.807, 6.669, 1.905], [1.263, 5.545, 10.423], [9.383, 12.695, 4.734], [13.601, 0.244, 11.84], [5.99, 1.812, 14.23], [7.195, 3.735, 7.33], [2.191, 3.91, 7.908], [12.673, 4.909, 9.076]]}}, "structure_relaxed_by_dft": {"cubic_cell_side_angstrom": 14.801, "positions_angstrom": {"As": [[1.634, 9.737, 10.862], [2.925, 14.134, 4.125], [3.841, 2.511, 11.5], [7.427, 11.91, 7.79], [10.565, 4.688, 6.155], [4.837, 2.572, 4.616], [9.608, 7.521, 13.708], [10.997, 8.337, 8.388], [6.353, 8.663, 13.182], [9.885, 1.523, 4.853]], "Se": [[12.638, 10.09, 9.048], [5.125, 4.475, 10.777], [11.626, 11.226, 11.983], [2.268, 3.019, 2.574], [6.584, 9.318, 9.799], [11.479, 12.02, 9.672], [13.537, 1.414, 9.436], [12.06, 2.199, 5.301], [8.607, 14.002, 7.714], [2.232, 11.228, 13.933], [8.807, 0.035, 1.353], [13.727, 11.526, 5.931], [3.153, 12.992, 6.208], [0.383, 10.014, 4.933], [5.071, 0.355, 3.688], [1.402, 8.432, 8.796], [5.654, 12.849, 9.132], [6.319, 1.719, 6.354], [9.551, 3.937, 4.049], [2.369, 13.333, 10.385], [11.986, 3.528, 0.318], [0.757, 6.961, 12.815], [4.362, 14.033, 14.305], [8.573, 10.541, 9.511], [5.918, 9.454, 4.562], [5.01, 6.93, 7.89], [0.767, 14.168, 1.232], [14.409, 8.69, 11.728], [6.456, 0.049, 10.08], [4.376, 6.118, 0.415], [10.56, 8.706, 0.792], [3.844, 6.148, 11.696], [0.779, 11.742, 9.805], [9.623, 3.091, 7.735], [6.14, 3.409, 2.724], [14.609, 8.513, 1.393], [13.119, 13.017, 4.206], [8.499, 10.685, 1.813], [8.839, 6.449, 6.734], [11.025, 9.428, 6.244], [3.726, 12.218, 2.65], [8.568, 9.514, 12.897], [0.17, 0.789, 6.195], [5.499, 10.339, 11.629], [9.317, 8.085, 5.142], [13.717, 6.005, 4.241], [12.734, 5.746, 0.369], [10.5, 13.487, 6.355], [10.618, 0.597, 2.725], [13.387, 2.516, 1.903], [9.065, 5.666, 10.844], [13.824, 14.46, 7.875], [13.357, 11.288, 0.445], [10.863, 2.326, 12.116], [2.514, 5.378, 2.944], [1.511, 3.155, 11.236], [3.813, 2.977, 13.869], [8.075, 6.521, 0.574], [10.726, 12.705, 13.53], [4.078, 5.227, 6.559], [12.866, 7.012, 7.661], [6.438, 5.124, 14.47]], "Te": [[6.446, 12.63, 14.308], [8.324, 14.115, 11.7], [13.346, 8.525, 3.501], [5.555, 9.698, 0.802], [1.485, 14.652, 12.414], [3.544, 8.973, 7.498], [7.359, 12.88, 2.335], [1.269, 5.882, 5.116], [2.63, 0.691, 6.901], [0.955, 11.68, 1.392], [3.106, 8.808, 14.34], [7.23, 5.406, 3.806], [11.413, 11.65, 2.828], [10.423, 0.496, 10.31], [3.561, 10.364, 4.455], [12.956, 13.805, 14.661], [0.787, 2.758, 0.565], [11.472, 6.299, 11.403], [5.092, 7.501, 2.693], [8.688, 3.559, 12.322], [11.154, 6.651, 2.177], [1.579, 5.659, 10.384], [9.232, 11.987, 4.618], [13.612, 0.034, 11.702], [5.721, 1.456, 14.455], [7.132, 3.539, 7.943], [2.591, 3.915, 8.268], [12.837, 5.067, 9.381]]}}, "run_times": ["melt and quench on a learned NEP in LAMMPS, and an anneal on PET-MAD-S 1.6, 6 runs (100 atoms): 1,015 to 2,062 s each on 4 vCPUs (AMD EPYC).", "r²SCAN+rVV10 relaxation in VASP, 6 runs (100 atoms): 932 to 3,383 s each on 16 vCPUs (AMD EPYC, Intel Xeon).", "r²SCAN response to a field in VASP, 3 runs (100 atoms): 2,054 to 4,187 s each on 16 vCPUs (AMD EPYC, Intel Xeon).", "r²SCAN+rVV10 force constants in VASP, 2 runs (100 atoms): 557 to 706 s each on 16 vCPUs (Intel Xeon).", "r²SCAN+rVV10 elastic constants in VASP, 5 runs (100 atoms): 1,045 to 2,297 s each on 16 vCPUs (AMD EPYC, Intel Xeon).", "HSE06 levels in VASP, 4 runs (100 atoms): 297 to 702 s each on 16 vCPUs (AMD EPYC, Intel Xeon).", "r²SCAN optical spectrum in VASP, 4 runs (100 atoms): 563 to 1,023 s each on 16 vCPUs (AMD EPYC, Intel Xeon).", "r²SCAN response to a field in VASP, with no result: 128 s on 16 vCPUs (AMD EPYC).", "r²SCAN+rVV10 force constants in VASP, with no result: 594 s on 16 vCPUs (AMD EPYC).", "r²SCAN+rVV10 elastic constants in VASP, with no result: 432 s on 16 vCPUs (AMD EPYC)."]}